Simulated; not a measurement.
{"formula": "C4H5CdN2O4P", "space_group": "P2_1/c", "property": "band gap", "method": {"name": "HSE06, without phonons or spin–orbit coupling, but for the values that name the coupling", "program": "dft", "known_error": "In our tests on 150 semiconductors to which it gave 1 to 4 eV, HSE06 missed the measured gap by 0.3 eV on average, and was up to about 1 eV too narrow in ionic ones."}, "notes": ["Coordinates of k are in the reciprocal axes of the conventional cell."], "structure": {"cell": {"a": 12.379, "b": 5.455, "c": 10.721, "beta": 93.21}, "sites": [["Cd", "4e", 0.1088, 0.0939, 0.2197], ["C", "4e", 0.2689, 0.7308, 0.3799], ["C", "4e", 0.3669, 0.0276, 0.2842], ["C", "4e", 0.3656, 0.6388, 0.4352], ["C", "4e", 0.4611, 0.5608, 0.8439], ["P", "4e", 0.137, 0.6052, 0.4158], ["O", "4e", 0.0564, 0.7427, 0.3276], ["O", "4e", 0.1266, 0.6605, 0.5534], ["O", "4e", 0.1408, 0.1686, 0.8906], ["O", "4e", 0.2037, 0.118, 0.6065], ["N", "4e", 0.2718, 0.577, 0.8028], ["N", "4e", 0.4611, 0.7423, 0.418], ["H", "4e", 0.1724, 0.5481, 0.1026], ["H", "4e", 0.1849, 0.1837, 0.5219], ["H", "4e", 0.3666, 0.0223, 0.9948], ["H", "4e", 0.3656, 0.1831, 0.2213], ["H", "4e", 0.4615, 0.5278, 0.1679]], "relaxed_in": "r²SCAN+rVV10", "starting_structure": "a measured one from the Crystallography Open Database"}, "values": {"band_gap_eV": 4.0, "gap_type": "indirect, but nearly direct", "valence_top_at": "zone-boundary point k = (0.5, 0, 0)", "conduction_bottom_at": "Γ", "least_direct_gap_eV": 4.02, "least_direct_gap_at": "zone-boundary point k = (0.5, 0, 0)", "band_gap_with_spin_orbit_eV": 4.0}, "ground_state": {"method": "r²SCAN+rVV10", "program": "dft", "energy_above_hull_meV_per_atom": 209, "band_gap_eV": 2.82, "magnetic_order": "none"}, "notes_on_the_results": {"notes": ["At their nearest, the two edges' k-points lie 0.25 Å⁻¹ apart.", "Spin–orbit coupling doesn't change the gap in r²SCAN on this structure, and so is taken not to change HSE06's."]}, "run_times": {"this_property": ["HSE06 single point with band energies (68 atoms, 18 k-points, bands at 6 k-points): 48 s on 32 vCPUs (AMD EPYC).", "r²SCAN single point, 2 runs (68 atoms): 12 s (16 k-points) and 20 s (60 k-points) on 16 vCPUs (AMD EPYC).", "r²SCAN single point with band energies, 2 runs (68 atoms, 16 k-points): 11 s (bands at 11 k-points) and 30 s (bands at 46 k-points) on 16 vCPUs (AMD EPYC).", "r²SCAN+SOC single point with band energies (68 atoms, 16 k-points, with a search for the band edges over many further k-points): 44 s on 16 vCPUs (AMD EPYC).", "Together these used 57 vCPU-minutes.", "Of these, the runs added for a study of the band edges with spin–orbit coupling (methods run: r²SCAN, r²SCAN+SOC) used 31 vCPU-minutes.", "A calculation may also rest on runs that weren't added for it."]}}